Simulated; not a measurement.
{"formula": "CaMoO4", "space_group": "I4_1/a", "property": "the optical frequencies, with the atoms that move in each", "method": {"name": "lattice dynamics at Γ, starting from the crystal as relaxed in PBE", "program": "our DFT code", "run_in": "PBE", "as_run": ["Our DFT code calculated the vibrations at Γ by perturbation theory in PBE, for the relaxed crystal."], "in_general": "The harmonic frequencies at the zone centre of the primitive cell are calculated in the ground state's own method and magnetic order, for a metal or an insulator. They leave out the longitudinal shift, anharmonicity and the rest of the zone, so they can't show that a crystal is stable. Against 15 or more crystals' measurements, r²SCAN's and HSE06's highest frequency was typically 2 or 3% off, more if soft. Our DFT code gives the force constants, or VASP the forces on displaced atoms, from which our own scripts take them. The scripts impose the crystal's symmetry and the acoustic sum rule, and find the modes."}, "notes": ["Our DFT code calculated the vibrations at Γ by perturbation theory in PBE, for the relaxed crystal."], "values": {"lowest_optical_vibration_at_Γ_in_cm⁻¹": 110, "highest_vibration_at_Γ_without_the_longitudinal_shift_in_cm⁻¹": 863}, "structure": {"origin_choice": 2, "cell": {"a": 5.282, "c": 11.583}, "sites": [["Ca", "4a", 0, 0.25, 0.125], ["Mo", "4b", 0, 0.25, 0.625], ["O", "16f", 0.1462, 0.0064, 0.7087]], "relaxed_in": "PBE", "starting_structure": "a measured one from the Crystallography Open Database"}, "notes_on_the_results": {"notes": ["Optical vibrations at Γ in cm⁻¹, each with the element that has the largest share of its kinetic energy: 110 (73% Mo), 136 (×2, 60% Mo), 145 (×2, 97% O), 167 (74% Ca), 168 (×2, 89% Ca), 176 (×2, 78% Ca), 188 (95% Ca), 193 (100% O), 242 (84% O), 244 (×2, 92% O), 256 (100% O), 297 (×2, 84% O), 306 (100% O), 308 (98% O), 376 (96% O), 382 (×2, 93% O), 401 (100% O), 405 (97% O), 756 (82% O), 773 (×2, 79% O), 774 (×2, 77% O), 824 (78% O), 863 (100% O), 863 (100% O). In a polar crystal these are the transverse frequencies.", "Each element's frequency in cm⁻¹, if one of its atoms moved in every primitive cell, all in step, with the other atoms held, as a root mean square over sites and directions: Ca 171, Mo 384 and O 489. The root mean square of all the frequencies at Γ, with the three acoustic ones as zero, is 435 cm⁻¹."]}, "run_times": {"this_calculation": ["Our DFT code, PBE DFPT Γ-point phonons with their ground state (12 atoms, 75 k-points): 1.9 min on 16 vCPUs (Intel Xeon)."]}}